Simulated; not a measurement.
{"formula": "MgCr2SnSe6", "space_group": "R3", "property": "Bader charges", "method": {"name": "r²SCAN, with Bader's analysis of the density", "program": "our DFT code", "known_error": "In our tests on over 100 crystals, our DFT code's and VASP's mean charges of an element differed by 0.01 e in the median, and by about 0.3 e at most, in perchlorates, where our DFT code's match a calculation with all the electrons."}, "notes": ["A Bader charge is not an oxidation state: in a salt it's usually smaller, and in an alloy it also counts how the atoms share the space.", "Our own script averages the atoms' charges, and gives any maximum of the density on a bond between two like atoms of a non-metal or metalloid to those atoms.", "The values leave out spin–orbit coupling.", "The remaining notes are on the crystal's structure and ground state.", "With spin–orbit coupling a gap in r²SCAN is usually too narrow, so it needn't be nearer the real one than the gap without.", "r²SCAN can choose the wrong magnetic order, or give one to a crystal that really has none."], "caution": "The crystal's structure or ground state is in some doubt; see the notes after the results.", "structure": {"cell": {"a": 6.59, "c": 17.684}, "sites": [["Mg", "3a", 0, 0, 0], ["Cr", "3a", 0, 0, 0.2018], ["Cr", "3a", 0, 0, 0.7013], ["Sn", "3a", 0, 0, 0.5048], ["Se", "9b", 0.0403, 0.3481, 0.2746], ["Se", "9b", 0.0426, 0.6879, 0.7731]], "relaxed_in": "r²SCAN", "starting_structure": "a calculated one from the Alexandria database"}, "values": {"mean_charges_e": {"Mg": 1.67, "Cr": 1.28, "Sn": 1.39, "Se": -0.94}, "mean_basin_volumes_Å3": {"Mg": 6.0, "Cr": 11.1, "Sn": 17.2, "Se": 29.4}}, "ground_state": {"method": "r²SCAN", "program": "our DFT code", "energy_above_hull_meV_per_atom": 82, "magnetic_order": "ferromagnetic"}, "notes_on_the_results": {"notes": ["The remaining notes are on the crystal's structure and ground state.", "Without a U, the gap in r²SCAN of a compound with moments on an open d shell can be several times too narrow."]}, "run_times": {"this_property": ["Our DFT code, r²SCAN single point with Bader charges (10 atoms, 256 k-points, spin-polarised): 32 s on 16 vCPUs (AMD EPYC)."]}}